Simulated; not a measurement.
{"series": "Loss of OH from Hf(OH)ₙ(NMe2)₄₋ₙ as a radical, in the gas", "what_changes": "the number of OH ligands, n", "about": "These values are gathered from the members' own records, and the series may have further members that aren't given here. A pair of members is compared in the methods that have both. The methods disagree on it if two put it in opposite orders, each by more than any stated margin, and it's otherwise too close to tell if one is within that margin. Signs are counted likewise. A percentage is null where the mean size is within the margin. Agreement between methods doesn't show that they're right.", "quantities": [{"quantity": "the reaction's enthalpy at 298 K, in kJ/mol", "methods_and_checks": ["Single points, in Gaussian bases, on PBE0-D3(BJ) structures, with shared vibrational and spin–orbit terms. CCSD(T) is in a triple-zeta basis, with MP2's correction to quadruple zeta. A member may never have been made. The check that follows covers only the members that are marked as within it. On 30 measured transition metals' bond enthalpies (nearly all to F, Cl or methyl, and none of them to Zr or Hf), ωB97M-V is off by a mean of 18 kJ/mol (4.8%), and passes the marks that were set beforehand."], "members": [{"member": "Hf(NMe2)3(OH)", "ωB97M-V": 558.2, "PBE0-D3(BJ)": 535.3, "r²SCAN-D4": 537.6, "ωB97M(2)": 556.0, "CCSD(T)": 557.6}, {"member": "Hf(NMe2)2(OH)2", "ωB97M-V": 550.6, "PBE0-D3(BJ)": 527.8, "r²SCAN-D4": 529.5, "ωB97M(2)": 547.5, "CCSD(T)": 550.6}, {"member": "Hf(NMe2)(OH)3", "ωB97M-V": 539.3, "PBE0-D3(BJ)": 519.8, "r²SCAN-D4": 521.4, "ωB97M(2)": 536.4, "CCSD(T)": 541.3}, {"member": "Hf(OH)4", "ωB97M-V": 539.6, "PBE0-D3(BJ)": 521.2, "r²SCAN-D4": 524.1, "ωB97M(2)": 537.1, "CCSD(T)": 543.1}], "agreement": {"margin": 4.0, "all methods": {"on_each_member's_sign": {"agree": 4, "disagree": 0}, "on_each_pair's_order": {"agree": 5, "disagree": 0, "too_close_to_tell": 1}}, "PBE0-D3(BJ) against ωB97M-V": {"on_each_member's_sign": {"agree": 4, "disagree": 0}, "on_each_pair's_order": {"agree": 5, "disagree": 0, "too_close_to_tell": 1}, "mean_difference": -20.9, "mean_absolute_difference_as_percent_of_the_mean_size": 3.8, "mean_absolute_difference_in_changes_between_members_as_percent_of_their_mean_size": 24.8}, "r²SCAN-D4 against ωB97M-V": {"on_each_member's_sign": {"agree": 4, "disagree": 0}, "on_each_pair's_order": {"agree": 5, "disagree": 0, "too_close_to_tell": 1}, "mean_difference": -18.8, "mean_absolute_difference_as_percent_of_the_mean_size": 3.4, "mean_absolute_difference_in_changes_between_members_as_percent_of_their_mean_size": 28.8}, "ωB97M(2) against ωB97M-V": {"on_each_member's_sign": {"agree": 4, "disagree": 0}, "on_each_pair's_order": {"agree": 5, "disagree": 0, "too_close_to_tell": 1}, "mean_difference": -2.68, "mean_absolute_difference_as_percent_of_the_mean_size": 0.5, "mean_absolute_difference_in_changes_between_members_as_percent_of_their_mean_size": 4.6}, "CCSD(T) against ωB97M-V": {"on_each_member's_sign": {"agree": 4, "disagree": 0}, "on_each_pair's_order": {"agree": 5, "disagree": 0, "too_close_to_tell": 1}, "mean_difference": 1.22, "mean_absolute_difference_as_percent_of_the_mean_size": 0.3, "mean_absolute_difference_in_changes_between_members_as_percent_of_their_mean_size": 21.1}}}, {"quantity": "the length of the bond that breaks, in Å", "methods_and_checks": ["Relaxed in PBE0-D3(BJ), in the DFT code. On 33 measured gas-phase bond lengths, PBE0-D3(BJ) is off by a mean of 0.009 Å (0.5%), and passes the marks that were set beforehand."], "members": [{"member": "Hf(NMe2)3(OH)", "PBE0-D3(BJ)": 1.945}, {"member": "Hf(NMe2)2(OH)2", "PBE0-D3(BJ)": 1.936}, {"member": "Hf(NMe2)(OH)3", "PBE0-D3(BJ)": 1.938}, {"member": "Hf(OH)4", "PBE0-D3(BJ)": 1.926}]}]}